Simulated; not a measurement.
{"formula": "CaMgBi", "space_group": "I4/mmm", "property": "Bader charges", "method": {"name": "r²SCAN+rVV10, with Bader's analysis of the density", "program": "our DFT code", "known_error": "In our tests on over 100 crystals, our DFT code's and VASP's mean charges of an element differed by 0.01 e in the median, and by about 0.3 e at most, in perchlorates, where our DFT code's match a calculation with all the electrons."}, "notes": ["A Bader charge is not an oxidation state: in a salt it's usually smaller, and in an alloy it also counts how the atoms share the space.", "Our own script averages the atoms' charges, and gives any maximum of the density on a bond between two like atoms of a non-metal or metalloid to those atoms.", "Electrons between the atoms, as in an electride, count as an atom's unless the density has a maximum there.", "The values leave out spin–orbit coupling."], "structure": {"cell": {"a": 4.522, "c": 16.34}, "sites": [["Ca", "4e", 0, 0, 0.1662], ["Mg", "4c", 0, 0.5, 0], ["Bi", "4e", 0, 0, 0.3662]], "relaxed_in": "r²SCAN+rVV10", "starting_structure": "a calculated one from the Alexandria database"}, "values": {"mean_charges_e": {"Ca": 1.35, "Mg": 0.95, "Bi": -2.3}, "mean_basin_volumes_Å3": {"Ca": 15.7, "Mg": 14.1, "Bi": 53.8}}, "ground_state": {"method": "r²SCAN+rVV10", "program": "our DFT code", "energy_above_hull_meV_per_atom": 22, "magnetic_order": "none"}, "run_times": {"this_property": ["Our DFT code, r²SCAN+rVV10 single point with Bader charges (6 atoms, 512 k-points): 22 s on 4 vCPUs (AMD EPYC)."]}}